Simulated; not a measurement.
{"formula": "CaFe2Cl6", "space_group": "C2/m", "property": "orbital make-up of the electronic states", "method": {"name": "r²SCAN+U+rVV10 (U = 2.5 eV on Fe), with Löwdin's projections of the states", "program": "our DFT code", "known_error": "In our tests on eleven compounds of Cr to Ni, VASP's U, which acts on other orbitals than our DFT code's, gave the d states 1 to 9 points more of the valence edge, in one made the lowest empty state another band's, and moved the d states' centre up by up to 0.4 eV and the anion's p down by up to 0.6 in the five where those were compared, while another choice of orbitals often changes a share by 10 to 60% of itself."}, "notes": ["Our DFT code projects the states on free atoms' orbitals, made orthogonal by Löwdin's method, and our own script averages over energy, so counts and shares are approximate.", "A shell's centre is the mean energy of the middle 80% of its filled states, over all its element's atoms, and its marks are the means around their 10% and 90% points. Its count includes its share of the bonds, so a formally empty shell has one too.", "Energies are from the valence-band top, and states are counted down to −12 eV, or −17 for Cl 3p. A shell may have gaps between its marks, so its centre is a mean and needn't be a level. Weight in a distant band can pull a mark far out, and the centre too.", "The U lowers the filled states of the shell that it acts on and raises the empty ones, so these figures depend on its size.", "The shares of the highest filled and the lowest empty state are means over any states that are degenerate with them. Those within 0.3 eV can differ, since a flatter band nearby can outweigh that state.", "The rest of the states lies in shells that aren't named, such as most elements' outer s, or in no orbital, as between the atoms. Most metals' empty p shells aren't projected on, so their neighbours' counts and shares take in part of that weight.", "The empty d shell of Ca is projected on for the shares, and not for the counts.", "The d shell of Ca is wide enough to take in part of the neighbours' states, so its weight in the filled states can be too high.", "The remaining notes are on the crystal's structure and ground state.", "In our tests on five chlorides and bromides, the gap in r²SCAN with a U was up to 1.5 eV too narrow.", "r²SCAN+U+rVV10 can choose the wrong magnetic order, or give one to a crystal that really has none.", "With a U, an order of the d orbitals can distort a crystal far more than it really does."], "caution": "The crystal's structure or ground state is in some doubt; see the notes after the results.", "structure": {"cell": {"a": 6.492, "b": 11.108, "c": 5.892, "beta": 90.05}, "sites": [["Ca", "2a", 0, 0, 0], ["Fe", "4g", 0, 0.3325, 0], ["Cl", "4i", 0.3575, 0, 0.7621], ["Cl", "8j", 0.1764, 0.1802, 0.2387]], "relaxed_in": "r²SCAN+U+rVV10 (U = 2.5 eV on Fe)", "starting_structure": "a calculated one, made by putting other elements into a structure from the Materials Project or the Crystallography Open Database and relaxing it with the learned potential PET-OMat"}, "values": {"filled_shells": {"Fe 3d": {"electrons_per_atom": 6.2, "centre_eV": -3.58, "lower_mark_eV": -5.3, "upper_mark_eV": -0.4}, "Cl 3p": {"electrons_per_atom": 5.6, "centre_eV": -2.67, "lower_mark_eV": -4.3, "upper_mark_eV": -1.3}}, "shares_within_0.3_eV_of_the_valence_band_top_percent": {"Fe 3d": 86, "Cl 3p": 12, "the rest": 1}, "shares_within_0.3_eV_of_the_conduction_band_bottom_percent": {"Fe 3d": 91, "Cl 3p": 3, "Ca 3d": 2, "the rest": 4}, "shares_of_the_highest_filled_state_percent": {"Fe 3d": 77, "Cl 3p": 22, "the rest": 1}, "shares_of_the_lowest_empty_state_percent": {"Fe 3d": 87, "Ca 3d": 5, "Cl 3p": 3, "the rest": 5}}, "ground_state": {"method": "r²SCAN+U+rVV10", "program": "our DFT code", "energy_above_hull_meV_per_atom": 29, "magnetic_order": "antiferromagnetic", "kind_of_order_is_decided_in_this_method": false}, "notes_on_the_results": {"notes": ["The remaining notes are on the crystal's structure and ground state.", "The crystal's relaxation began in space group P-31m with 9 atoms in the primitive cell, and didn't keep that symmetry.", "The magnetic order is undecided, since the lowest states are too close to rank with confidence.", "The gap depends on the order: in r²SCAN+U+rVV10 and on the same k-points, another state, with a net moment of 8.0 μB per formula unit, has a gap that is 0.08 eV narrower.", "The electrons with a U may settle in several states, and this is the lowest that a search found in this cell."]}, "run_times": {"this_property": ["Our DFT code, r²SCAN+U+rVV10 single point with density of states, 2 runs (18 atoms, 75 k-points, 500-point k-mesh for the density of states, spin-polarised): 95 to 96 s each on 16 vCPUs (Intel Xeon).", "Of these, the runs added for the analysis of the shells (methods run: r²SCAN+U+rVV10) used 26 vCPU-minutes.", "Of these, the runs added for the analysis of the band edges (methods run: r²SCAN+U+rVV10) used 25 vCPU-minutes.", "A calculation may also rest on runs that weren't added for it."]}}